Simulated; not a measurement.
{"formula": "Ta5Ga2As", "space_group": "Fmmm", "property": "optical response and colour of a metal", "method": {"name": "r²SCAN", "program": "dft", "known_error": "In our tests on 21 metals, its reflectance near 633 nm missed the measured one by 4 percentage points in the median, but by 19 to 28 in copper, TiN and AuAl₂, and in an earlier test by 38 in VN."}, "notes": ["The spectrum is that of independent particles, without local fields or spin–orbit coupling. The free electrons' damping isn't calculated, but taken as 0.1 eV. The transitions between bands are smeared by 0.1 eV, and their lifetimes, which would smooth peaks and dips, are left out.", "A reflectance is a flat surface's at normal incidence, and the colour is that of its mirror reflection in daylight. They and ε are means over polarisations. The film is free-standing and has that mean ε, and the sunlight is AM1.5G. The sphere is far smaller than the wavelength, and a value for a range is a mean over photon energy.", "The lowest plasmon is taken as the first energy at which ε₁ rises through zero with an ε₂ under 2, or under 5 if that zero is sharp. The strongest peak of energy loss can lie far higher. Over 8 eV ε₁ often grazes zero, so the plasmon can be many eV wide, and another zero could have counted. Its energy hasn't been tested against measurement."], "values": {"unscreened_plasma_energy_of_free_electrons_eV": 2.97, "least_unscreened_plasma_energy_over_polarisations_eV": 2.28, "polarisation_of_plasmon_and_onset": "along a", "lowest_plasmon_eV": 20.72, "interband_onset_eV": null, "reflectance_percent": {"450 nm": 50, "550 nm": 53, "633 nm": 53, "650 nm": 54}, "permittivity_at_633_nm": {"ε1": 4.7, "ε2": 23}, "interband_ε2": {"0.5 eV": 65, "0.75 eV": 44, "1 eV": 33, "1.25 eV": 27, "1.5 eV": 28, "2 eV": 23, "3 eV": 17, "5 eV": 11}, "colour_CIELAB": {"L*": 77, "a*": 0, "b*": 2, "C*": 2}, "sunlight_absorbed_by_an_opaque_piece_percent": 44, "daylight_through_a_10_nm_film_percent": 20, "width_of_hyperbolic_range_eV": 0.0, "absorption_of_a_small_sphere_in_water_um2_per_um3": {"400 to 700 nm": 12, "700 to 1350 nm": 4.5}, "mean_interband_ε2_from_800_to_2500_nm": 37}, "structure": {"cell": {"a": 5.137, "b": 14.23, "c": 14.434}, "sites": [["Ta", "8g", 0.2505, 0, 0], ["Ta", "16m", 0, 0.1012, 0.3257], ["Ta", "16m", 0, 0.1783, 0.1008], ["Ga", "8f", 0.25, 0.25, 0.25], ["Ga", "8i", 0, 0, 0.1663], ["As", "8h", 0, 0.3342, 0]], "relaxed_in": "r²SCAN", "starting_structure": "a calculated one, made by putting other elements into a structure from the Materials Project or the Crystallography Open Database and relaxing it with the learned potential PET-OMat"}, "ground_state": {"method": "r²SCAN", "program": "dft", "energy_above_hull_meV_per_atom": 17, "magnetic_order": "none"}, "notes_on_the_results": {"notes": ["The free electrons' plasma energy is 2.97 eV (3.4 along a, 3.1 along b and 2.3 along c). The plasmon is given for light polarised along a, where the crystal conducts best. That polarisation's ε₁ first rises through zero at 1.01 eV, but with an ε₂ of 38 that is too damped to count as a plasmon. The lowest zero that is sharp, or has little loss, is the plasmon at 20.72 eV.", "For light polarised along a, the ε₂ of the transitions between bands is already over 1 at 0.3 eV, the lowest energy that is looked at, so no onset is given. A clear window, in which it stays under 1 just above the plasmon, is looked for only where the plasmon lies under 5 eV.", "At 633 nm, depending on the polarisation, it reflects 56% along a, 50% along b and 53% along c, a contrast of 6 points.", "The absorption of a small sphere of it in water has no strong, clear peak between 0.5 and 5 eV, but rises to 43 μm² per μm³ by 5 eV. The sphere's plasmon needs ε₁ near −3.5 and a small ε₂.", "From 3.95 eV to 5.66 eV, ε₁ is negative for one polarisation and positive for another, and that is the widest of several such stretches. But to count as hyperbolic it has to be larger in size than ε₂ in both, and no such range is 0.05 eV wide. Within that stretch it comes nearest at 4.50 eV, where ε is −2.7 + 13i along a, 2.5 + 13i along b and 1.2 + 11i along c."]}, "run_times": {"this_property": ["r²SCAN single point with independent-particle optics (16 atoms, 270 k-points, 237 bands, k·p interpolation between the k-points): 92 s on 16 vCPUs (AMD EPYC)."]}}